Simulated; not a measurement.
{"formula": "Ca6GaN5", "space_group": "P6_3/mcm", "property": "dielectric response", "method": {"name": "r²SCAN perturbation theory, at 0 K", "program": "dft", "known_error": "In our tests against measurements, in r²SCAN, electronic permittivities of main-group and closed-shell compounds were typically 4% too high (65 crystals), and static ones under 20 were 4% off (85, mostly measured at room temperature)."}, "notes": ["In our tests on crystals that have gaps under 1.5 eV and no Pb or Bi, the electronic permittivity was up to 40% off.", "The indices and the reflectance, at normal incidence, hold well below the gap and above the vibrations, and the polarisability is by Clausius and Mossotti's relation. A single permittivity is a mean over directions, and the single index and the reflectance follow from the mean electronic permittivity. The principal indices are listed lowest first, and the birefringence is their spread.", "Tensors have x along a and y in the plane of a and b, and a Born tensor is that of the atom at its site's listed position, with a row for each direction of the field. An element's sites are numbered in the structure's order.", "The listed frequencies are harmonic, at Γ and transverse, with each degenerate set given once. Stability away from Γ wasn't calculated."], "caution": "Some of these results are doubtful; see the notes after them.", "values": {"static_permittivity": 14.3, "electronic_permittivity": 5.12, "ionic_permittivity": 9.15, "refractive_index": 2.26, "principal_refractive_indices": [2.183, 2.302, 2.302], "birefringence": 0.118, "reflectance_below_the_gap": 0.15, "electronic_polarisability_Å3_per_formula_unit": 28.7, "static_permittivity_tensor": [[14.7, 0, 0], [0, 14.7, 0], [0, 0, 13.4]], "electronic_permittivity_tensor": [[5.3, 0, 0], [0, 5.3, 0], [0, 0, 4.77]], "born_charges_e": [{"site": "Ca", "mean": 2.04, "tensor": [[1.76, 0, -0.05], [0, 2.18, 0], [-0.21, 0, 2.18]]}, {"site": "Ga", "mean": 1.6, "tensor": [[2.6, 0, 0], [0, 2.6, 0], [0, 0, -0.39]]}, {"site": "N1", "mean": -2.9, "tensor": [[-2.79, 0, 0], [0, -2.79, 0], [0, 0, -3.11]]}, {"site": "N2", "mean": -2.68, "tensor": [[-3.35, 0, 0], [0, -2.54, 0], [0, 0, -2.16]]}], "infrared_active_frequencies_cm-1": [129, 164, 187, 206, 269, 315, 315, 373, 482, 664], "permittivity_that_each_adds": [0.07, 2.05, 0.89, 0.68, 0.84, 1.76, 1.66, 0.6, 0.16, 0.43], "other_optical_frequencies_cm-1": [53, 88, 116, 131, 131, 160, 176, 181, 183, 185, 194, 194, 216, 232, 244, 245, 258, 263, 268, 273, 281, 301, 309, 329, 337, 340, 357, 363, 364, 427, 428, 440, 552, 665, 714, 714], "highest_polar_longitudinal_frequency_cm-1": 716}, "structure": {"cell": {"a": 6.287, "c": 12.131}, "sites": [["Ca", "12k", 0.4099, 0, 0.1228], ["Ga", "2a", 0, 0, 0.25], ["N", "4d", "1/3", "2/3", 0], ["N", "6g", 0.7036, 0, 0.25]], "relaxed_in": "r²SCAN", "starting_structure": "a calculated one from the Materials Project"}, "ground_state": {"method": "r²SCAN", "program": "dft", "energy_above_hull_meV_per_atom": 0, "magnetic_order": "none"}, "notes_on_the_results": {"notes": ["The k-mesh may be coarse for the vibrations. It wasn't refined further, since a small error in their forces would change the static permittivity by under 4%.", "The least direct gap is only 1.19 eV in r²SCAN, whose gaps are usually too narrow, so the electronic permittivity and the figures that follow from it may be too large. In our tests r²SCAN's ε∞ was 7% above measurement in GaAs, but 29% in Cu₂O, whose band edge has d states.", "Of the 9.15 that the ions add to the mean permittivity, 2.05 comes from the vibration at 164 cm⁻¹ (kinetic energy 39% Ca, 38% Ga and 23% N), 1.76 from that at 315 cm⁻¹ (76% N and 19% Ca) and 1.66 from that at 315 cm⁻¹ (52% N, 28% Ca and 20% Ga). The polar vibrations' mean frequency, weighted by what each adds and taken over inverse squares, is 231 cm⁻¹.", "The lowest optical vibration's kinetic energy is 84% Ca and 16% N, and the highest one's 99% N.", "The structure's symmetry forbids piezoelectricity.", "The remaining notes are on the crystal's structure and ground state.", "At its size, the gap in r²SCAN is typically 20 to 40% too narrow, by our tests, and can be under half the real one."]}, "run_times": {"this_property": ["r²SCAN DFPT Γ-point phonons, permittivity and Born charges with their ground state (24 atoms, 75 k-points, further k-points of its own for the field's response): 82 s on 16 vCPUs (AMD EPYC)."]}}